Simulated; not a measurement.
{"formula": "Tl3AgS2", "space_group": "C2/m", "property": "relaxed structure and formation energy", "method": {"name": "r²SCAN+rVV10", "program": "our DFT code", "known_error": "On layered crystals in our tests, it missed measured formation enthalpies by 0.08 eV per atom and volumes by 1.9% on average. Its competing phases and elements may have used any of our builds. Put on one zero, their energies agreed within 0.13 meV per atom in nine of ten, but about one magnetic run in fifty ended in another state."}, "notes": ["The values with spin–orbit coupling rest on a further run, with no atom moved. All the others leave it out. In our tests on six compounds, our DFT code and VASP differed by 0.01 eV per atom on average in the coupling's effect on the formation energy.", "The hull is built from a list of measured and predicted phases of these elements, in the same method. Most of those were relaxed by a learned potential and then loosely by DFT, which in a few left the potential's cell as it was.", "In our tests the cohesive energies of 22 transition metals missed by 0.4 eV per atom on average, and a compound carries its elements' errors in proportion.", "Without spin–orbit coupling, which lowers free atoms of Tl, Pb, Bi and Po, the cohesive energy is too high.", "A label such as Tl1 counts that element's sites, in the structure's order.", "The formation energy is relative to hcp Tl, fcc Ag and orthorhombic S₈.", "r²SCAN+rVV10 puts Cu's and Ag's filled d levels too high, so such a compound's gap is typically 0.6 to 1.1 eV too narrow, and can close."], "values": {"formation_energy_eV_per_atom": -0.312, "energy_above_hull_meV_per_atom": 38, "cohesive_energy_eV_per_atom": 3.04, "band_gap_eV": 0.9, "gap_is_direct": false, "least_direct_gap_eV": 1.3, "density_g_per_cm3": 7.96, "volume_Å3_per_atom": 27.29, "magnetic_order": "none", "formation_energy_with_spin_orbit_eV_per_atom": -0.256, "band_gap_with_spin_orbit_eV": 0.81, "least_direct_gap_with_spin_orbit_eV": 1.2, "dimensions_of_bonding": 2, "is_polar": false, "nearest_neighbours_Å": {"Ag–S": 2.61, "Tl–S": 2.88}, "neighbours": {"Tl1": "3 S (2 at 2.91 and 1 at 3.02 Å), 4 Tl (2 at 3.58 and 2 at 3.69 Å) and 2 Ag at 3.68 Å", "Tl2": "4 S (2 at 2.88, 1 at 3.13 and 1 at 3.34 Å), 2 Ag at 3.37 Å and 3 Tl (1 at 3.43 and 2 at 3.69 Å)", "Tl3": "3 S (1 at 2.91 and 2 at 2.92 Å) and 3 Tl (1 at 3.43 and 2 at 3.58 Å)", "Ag": "4 S (1 at 2.61, 1 at 2.63 and 2 at 2.64 Å), 1 Ag at 2.92 Å and 2 Tl at 3.37 Å [AgS₄ tetrahedron, angles 100 to 116°]", "S1": "2 Ag at 2.64 Å (100° apart) and 5 Tl at 2.91 to 3.13 Å", "S2": "2 Ag at 2.61 and 2.63 Å and 5 Tl (2 at 2.88, 2 at 2.91 and 1 at 3.34 Å)"}, "lowest_mixture_of_other_formulas": [{"formula": "Tl2S", "space_group": "P3", "share_of_atoms": 0.625, "formation_energy_eV_per_atom": -0.418, "structure_is_from": "the Materials Project"}, {"formula": "Tl2Ag4S3", "space_group": "Pmmn", "share_of_atoms": 0.375, "formation_energy_eV_per_atom": -0.235, "structure_is_by_analogy": true}], "energy_above_that_mixture_meV_per_atom": 38}, "structure": {"cell": {"a": 16.779, "b": 4.042, "c": 11.495, "beta": 122.86}, "sites": [["Tl", "4i", 0.0513, 0, 0.2355], ["Tl", "4i", 0.233, 0, 0.6394], ["Tl", "4i", 0.3532, 0, -0.0058], ["Ag", "4i", 0.4249, 0, 0.3529], ["S", "4i", 0.1469, 0, 0.822], ["S", "4i", 0.3925, 0, 0.5512]], "relaxed_in": "r²SCAN+rVV10", "before_relaxation": {"source": "a calculated one from the Alexandria database", "space_group": "C2/m", "cell": {"a": 17.219, "b": 4.187, "c": 11.726, "beta": 123.14}, "sites": [["Tl", "4i", 0.0504, 0, 0.2462], ["Tl", "4i", 0.2316, 0, 0.6403], ["Tl", "4i", 0.3517, 0, 0.0005], ["Ag", "4i", 0.4263, 0, 0.3505], ["S", "4i", 0.147, 0, 0.818], ["S", "4i", 0.3922, 0, 0.5456]]}}, "notes_on_the_results": {"notes": ["DFT reaches this structure both by itself and after a learned potential has taken the relaxation's first steps. No distortion of lower symmetry was looked for, except any that an order of spins or orbitals brings, so the crystal may be unstable against one.", "Through its 3 S, Tl1 shares edges with 1 Tl and 2 Ag, and corners with 10 Tl (Tl–S–Tl 72 to 156°) and 2 Ag. Through its 4 S, Tl2 shares edges with 3 Tl and 2 Ag, and corners with 10 Tl (Tl–S–Tl 69 to 154°) and 4 Ag. Through its 3 S, Tl3 shares edges with 2 Tl and 1 Ag, and corners with 8 Tl (Tl–S–Tl 69 to 156°) and 4 Ag. Through its 4 S, Ag shares edges with 5 Tl and 1 Ag, and corners with 10 Tl and 2 Ag (Ag–S–Ag 100°).", "The strongest bonds, judged by their lengths, form layers, and the shortest contact between those is Tl–S at 3.34 Å.", "Another structure of this formula, one built by analogy with a form of Tl₃AgTe₂, in space group P2_1/c, lies 15 meV per atom below the crystal. That structure has a formation energy of −0.327 eV per atom and 25.3 Å³ per atom, and is listed with 24 atoms in its primitive cell. On its own mesh of k-points, that structure's gap is 1.1 eV in r²SCAN+rVV10.", "No moments survive from a start with parallel spins.", "The band gap is indirect, from a point near k = (0.55, 0.09, −0.13) to a point near k = (0.56, 0.46, −0.54). The least direct gap lies at a point near k = (0.38, 0, −0.27). Here k is in the reciprocal axes of the conventional cell."]}, "run_times": {"relaxation_and_ground_state": ["The learned potential PET-MAD, first guess at the structure, which DFT may not use (12 atoms): 9 s on 4 vCPUs (AMD EPYC).", "Our DFT code, r²SCAN+rVV10 single point, 3 runs (12 atoms): from 11 s (40 k-points) to 15 s (36 k-points, spin-polarised) on 4 vCPUs (Intel Xeon), summing to 41 s.", "Our DFT code, r²SCAN+rVV10 relaxation, 3 runs (12 atoms): from 5 s (24 k-points, 5 steps) to 11 s (135 k-points, 2 steps) on 16 vCPUs (Intel Xeon), summing to 27 s.", "Our DFT code, r²SCAN+rVV10 relaxation (12 atoms, 20 k-points, 5 steps): 19 s on 4 vCPUs (Intel Xeon).", "Our DFT code, r²SCAN+rVV10 single point with band energies, 4 runs (12 atoms, 81 k-points): from 9 s (bands at 10 k-points) to 23 s (bands at 133 k-points) on 16 vCPUs (Intel Xeon), summing to 61 s.", "Our DFT code, r²SCAN+rVV10+SOC single point with band energies (12 atoms, 40 k-points, bands at 15 k-points): 16 s on 16 vCPUs (Intel Xeon).", "Together these used 32 vCPU-minutes."]}}